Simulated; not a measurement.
{"formula": "GeNF", "space_group": "Cmc2_1", "property": "dielectric response", "method": {"name": "r²SCAN perturbation theory for the field, and r²SCAN+rVV10 finite displacements for the vibrations, at 0 K", "program": "dft", "known_error": "In our tests against measurements, in r²SCAN, electronic permittivities of main-group and closed-shell compounds were typically 4% too high (65 crystals), and static ones under 20 were 4% off (85, mostly measured at room temperature)."}, "notes": ["The indices and the reflectance, at normal incidence, hold well below the gap and above the vibrations, and the polarisability is by Clausius and Mossotti's relation. A single permittivity is a mean over directions, and the single index and the reflectance follow from the mean electronic permittivity. The principal indices are listed lowest first, and the birefringence is their spread.", "Tensors have x along a and y in the plane of a and b, and a Born tensor is that of the atom at its site's listed position, with a row for each direction of the field.", "The listed frequencies are harmonic, at Γ and transverse, with each degenerate set given once. Stability away from Γ wasn't calculated.", "The remaining notes are on the crystal's structure and ground state.", "The gap in r²SCAN+rVV10 is typically 20 to 30% too narrow, by our tests."], "caution": "Some of these results are doubtful; see the notes after them.", "structure": {"cell": {"a": 3.056, "b": 9.644, "c": 5.147}, "sites": [["Ge", "4a", 0, 0.1917, 0], ["N", "4a", 0, 0.2692, 0.3258], ["F", "4a", 0, 0.0159, 0.0668]], "relaxed_in": "r²SCAN+rVV10", "starting_structure": "a calculated one from the Alexandria database"}, "values": {"static_permittivity": 6.81, "electronic_permittivity": 3.37, "ionic_permittivity": 3.43, "refractive_index": 1.84, "principal_refractive_indices": [1.65, 1.913, 1.934], "birefringence": 0.284, "reflectance_below_the_gap": 0.087, "electronic_polarisability_Å3_per_formula_unit": 4.0, "static_permittivity_tensor": [[7.75, 0, 0], [0, 4.42, 0], [0, 0, 8.26]], "electronic_permittivity_tensor": [[3.74, 0, 0], [0, 2.72, 0], [0, 0, 3.66]], "born_charges_e": [{"site": "Ge", "mean": 3.29, "tensor": [[3.56, 0, 0], [0, 2.72, 0.24], [0, 0.37, 3.58]]}, {"site": "N", "mean": -2.24, "tensor": [[-2.81, 0, 0], [0, -1.15, -0.33], [0, -0.47, -2.75]]}, {"site": "F", "mean": -1.05, "tensor": [[-0.76, 0, 0], [0, -1.56, 0.16], [0, 0.13, -0.83]]}], "infrared_active_frequencies_cm-1": [127, 144, 209, 309, 309, 362, 403, 676, 692, 785, 808, 899], "permittivity_that_each_adds": [0.59, 0.83, 0.0, 0.53, 0.01, 0.33, 0.04, 0.17, 0.0, 0.51, 0.42, 0.02], "other_optical_frequencies_cm-1": [69, 193, 813], "highest_polar_longitudinal_frequency_cm-1": 944}, "ground_state": {"method": "r²SCAN+rVV10", "program": "dft", "energy_above_hull_meV_per_atom": 29, "magnetic_order": "none"}, "notes_on_the_results": {"notes": ["Light that passes straight through the layers has indices of 1.913 and 1.934, which differ by 0.021.", "For a field straight across the layers the static permittivity is 4.42. Of the 3.43 that the ions add to the mean permittivity, 0.83 comes from the vibration at 144 cm⁻¹ (kinetic energy 82% F and 15% Ge), 0.59 from that at 127 cm⁻¹ (66% F, 19% N and 14% Ge) and 0.53 from that at 309 cm⁻¹ (79% N and 12% Ge). The polar vibrations' mean frequency, weighted by what each adds and taken over inverse squares, is 199 cm⁻¹.", "The lowest optical vibration's kinetic energy is 94% F, and the highest one's 98% N.", "In this method a strain lowers the structure's energy, so it is mechanically unstable, and these values are for it undistorted.", "The remaining notes are on the crystal's structure and ground state.", "The crystal lies 29 meV per atom above another structure of this formula, one from our own calculations in space group Pca2_1."]}, "run_times": {"this_property": ["r²SCAN+rVV10 finite-difference Γ-point phonons with their ground state (6 atoms, 144 k-points): 21 s on 16 vCPUs (Intel Xeon).", "r²SCAN DFPT permittivity and Born charges with their ground state (6 atoms, 144 k-points, further k-points of its own for the field's response): 27 s on 4 vCPUs (Intel Xeon).", "Together these used 7.4 vCPU-minutes."]}}